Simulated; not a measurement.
{"formula": "KBaPuO4", "space_group": "I4mm", "property": "effective masses", "method": {"name": "r²SCAN without spin–orbit coupling or phonons, as the bare bands' conductivity masses, averaged over each edge's carriers at 300 K", "program": "The DFT code and BoltzTraP2 26.3.1"}, "notes": ["A carrier's mass is the harmonic mean over directions.", "The distance to the next band is the least at one k-point, among the states within 0.1 eV of the edge.", "The masses are averaged over magnetic domains.", "The moments are held in their order, which a real crystal may have lost at 300 K. Another order, even of nearly the same energy, can halve or double a heavy mass.", "Values are capped at 50 mₑ. A heavier mass is only rough, and the interpolation's noise can make it far too light.", "In reality an actinide's 5f bands are much changed by spin–orbit coupling and by correlation, which are left out, so the figures for any edge that is made of them are only a rough guide.", "The remaining notes are on the crystal's structure and ground state.", "A partly filled 5f shell has several states in r²SCAN, and a calculation can end in one that is up to 0.1 eV per atom above the lowest, with another gap and another ranking of the magnetic orders.", "r²SCAN puts the filled 5f levels of plutonium too high and the empty ones too low, so the real gap may be much wider than r²SCAN's, as it was by 1.5 to 2 eV in our tests of three dioxides.", "r²SCAN can choose the wrong magnetic order, or give one to a crystal that really has none."], "caution": "Some of these results are doubtful; see the notes after them.", "structure": {"cell": {"a": 4.395, "c": 13.067}, "sites": [["K", "2a", 0, 0, 0], ["Ba", "2a", 0, 0, 0.2896], ["Pu", "2a", 0, 0, 0.6418], ["O", "2a", 0, 0, 0.4892], ["O", "2a", 0, 0, 0.7965], ["O", "4b", 0, 0.5, 0.1527]], "relaxed_in": "r²SCAN", "starting_structure": "a calculated one from the Alexandria database"}, "values": {"electron_mass_mₑ": 8.4, "electron_masses_by_direction_mₑ": {"in the ab plane": 5.6, "along c": "over 50"}, "electron_density_of_states_mass_mₑ": 13, "effective_density_of_conduction_states_at_300_K_per_cm3": 1.2e+21, "distance_to_the_next_conduction_band_of_its_spin_eV": 0.18, "hole_mass_mₑ": 4.2, "hole_masses_by_direction_mₑ": {"in the ab plane": 3.0, "along c": 27}, "hole_density_of_states_mass_mₑ": 5.3, "effective_density_of_valence_states_at_300_K_per_cm3": 3e+20, "distance_to_the_next_valence_band_of_its_spin_eV": 0.21}, "ground_state": {"method": "r²SCAN", "program": "dft", "energy_above_hull_meV_per_atom": 0, "magnetic_order": "antiferromagnetic"}, "notes_on_the_results": {"notes": ["Electrons: 5.59 mₑ in the ab plane and 1700 along c, with a harmonic mean of 8.37. Their density-of-states mass, with all bands and valleys, is 13.2 mₑ. At the edge's own wavevector, the next band of its spin lies 0.19 eV higher. Among the states within 0.1 eV of the edge, that vertical distance falls to about 0.18 eV.", "The gap of these bands, 0.83 eV, is well under HSE06's, 2.73, so their edges may be other states than the real ones, or have other shapes.", "The magnetic cell is twice as large as the crystal's primitive cell. That folds the bands, so the next band can be the same one, brought from another wavevector.", "The remaining notes are on the crystal's structure and ground state.", "The ground state's moments on plutonium are the spins alone, without the orbital moments that spin–orbit coupling brings. The real moments on plutonium, and their order, may be quite different, or they may vanish.", "In its magnetic order, a distortion shifts atoms by up to 0.01 Å, which is averaged out in the structure that is given."], "on_the_method": {"known_error": "We have no test on magnets or on bands as narrow as its electrons' and holes', whose masses depend strongly on the functional, and whose real carriers often hop as small polarons."}}, "run_times": {"this_property": ["r²SCAN single point with band energies, 5 runs (14 atoms, 144 k-points, spin-polarised): from 56 s (bands at 64 k-points) to 3.9 min (bands at 320 k-points) on 16 vCPUs, summing to 12 min.", "BoltzTraP2, band interpolation and Boltzmann transport (14 atoms, 8 bands, 495 irreducible k-points): 7 s on 4 vCPUs (AMD EPYC).", "Together these used 3.1 vCPU-hours."]}}